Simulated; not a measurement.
{"series": "On surfaces of AlF₃, a metal atom takes 3 HCOO in exchange for the surface's halide", "what_changes": "the face or the site", "about": "These values are gathered from the members' own records, and the series may have further members that aren't given here. A pair of members is compared in the methods that have both. The methods disagree on it if two put it in opposite orders, each by more than any stated margin, and it's otherwise too close to tell if one is within that margin. Signs are counted likewise. A percentage is null where the mean size is within the margin. Agreement between methods doesn't show that they're right.", "quantities": [{"quantity": "the energy to take up the last ligand from its acid, in eV", "methods_and_checks": ["A model of a step in thermal atomic layer etching. Materials and reagents are varied systematically, so this pair needn't be a known or workable etch. Each value is the energy of its equation's right side less the left, so a large positive one is a very unfavourable step. What isn't in square brackets is a gas. Each gas is the one written molecule, though some would condense or form dimers, as those of Al and Ga do strongly. Plane-wave PAW DFT, with no zero-point terms. Learned potentials proposed the structures, r²SCAN+rVV10 converged them, and any other method is a single point on those. RPBE has no dispersion term, so can put a state that dispersion binds, as it does a large adsorbed molecule, far too high. This sort missed our check against the temperatures at which chlorosilanes and TiCl₄ begin to etch fluoride powders, which tests only an order. Over 17 cases, the energy of an atom's whole removal from one flat face in r²SCAN+rVV10 put 28 of 38 like pairs (74%) in the measured order, where the mark was 75% and chance gives 50%. Those cases rest on seven slabs, and no other ligand or sort of surface was tested. With two or more ligands on the atom, one search alone can miss a far lower form. "], "members": [{"member": "amorphous AlF₃", "note": "[Al with 2 HCOO] + HCOOH → [Al with 3 HCOO] + HF. With 2 HCOO, 1 of the surface's own F has gone to a new site, and that state's energy includes this, on which the methods can differ much. With 3 HCOO, 1 of the surface's own F has gone to a new site, and that state's energy includes this, on which the methods can differ much. Its own record lists a doubt.", "r²SCAN+rVV10": 0.58, "HSE06-D3(BJ)": 0.54, "rev-vdW-DF2": 0.59, "RPBE": 1.0, "ωB97M-V": 0.52}, {"member": "α-AlF₃(01-12) at its fivefold site", "note": "[Al with 2 HCOO] + HCOOH → [Al with 3 HCOO] + HF. With 3 HCOO, 1 of the surface's own F has gone to a new site, and that state's energy includes this, on which the methods can differ much. By a learned potential, the surface with 3 HCOO on its Al atom and 3 F fewer is metastable by about 2.1 eV.", "r²SCAN+rVV10": 0.67, "HSE06-D3(BJ)": 0.74, "rev-vdW-DF2": 0.78, "ωB97M-V": 0.63}, {"member": "α-AlF₃(01-12) at its sixfold site", "note": "[Al with 2 HCOO] + HCOOH → [Al with 3 HCOO] + HF. By a learned potential, the surface with 2 HCOO on its Al atom and 2 F fewer is metastable by about 0.8 eV.", "r²SCAN+rVV10": 0.19, "HSE06-D3(BJ)": 0.28, "rev-vdW-DF2": 0.29, "RPBE": 0.88, "ωB97M-V": 0.16}, {"member": "α-AlF₃(01-12) with one added AlF₃ unit", "note": "[Al with 2 HCOO] + HCOOH → [Al with 3 HCOO] + HF. With 2 HCOO, the Al atom has moved 3.7 Å from its site. With 3 HCOO, the Al atom has moved 3.7 Å from its site.", "r²SCAN+rVV10": -0.45, "HSE06-D3(BJ)": -0.39, "rev-vdW-DF2": -0.36, "RPBE": 0.18, "ωB97M-V": -0.51}, {"member": "α-AlF₃(11-20)", "note": "[Al with 2 HCOO] + HCOOH → [Al with 3 HCOO] + HF. By a learned potential, the surface with 3 HCOO on its Al atom and 3 F fewer is metastable by about 0.3 eV.", "r²SCAN+rVV10": -0.16, "HSE06-D3(BJ)": -0.13, "rev-vdW-DF2": -0.05, "RPBE": 0.4, "ωB97M-V": -0.18}]}, {"quantity": "the energy for the atom to leave with its ligands, in eV", "methods_and_checks": ["A model of a step in thermal atomic layer etching. Materials and reagents are varied systematically, so this pair needn't be a known or workable etch. Each value is the energy of its equation's right side less the left, so a large positive one is a very unfavourable step. What isn't in square brackets is a gas. Each gas is the one written molecule, though some would condense or form dimers, as those of Al and Ga do strongly. Plane-wave PAW DFT, with no zero-point terms. Learned potentials proposed the structures, r²SCAN+rVV10 converged them, and any other method is a single point on those. RPBE has no dispersion term, so can put a state that dispersion binds, as it does a large adsorbed molecule, far too high. This sort missed our check against the temperatures at which chlorosilanes and TiCl₄ begin to etch fluoride powders, which tests only an order. Over 17 cases, the energy of an atom's whole removal from one flat face in r²SCAN+rVV10 put 28 of 38 like pairs (74%) in the measured order, where the mark was 75% and chance gives 50%. Those cases rest on seven slabs, and no other ligand or sort of surface was tested. With two or more ligands on the atom, one search alone can miss a far lower form. "], "members": [{"member": "amorphous AlF₃", "note": "[Al with 3 HCOO] → [vacancy] + Al(HCOO)₃. With 3 HCOO, 1 of the surface's own F has gone to a new site, and that state's energy includes this, on which the methods can differ much. Its own record lists a doubt.", "r²SCAN+rVV10": 4.61, "HSE06-D3(BJ)": 4.23, "rev-vdW-DF2": 3.94, "RPBE": 1.84, "ωB97M-V": 4.55}, {"member": "α-AlF₃(01-12) at its fivefold site", "note": "[Al with 3 HCOO] → [vacancy] + Al(HCOO)₃. With 3 HCOO, 1 of the surface's own F has gone to a new site, and that state's energy includes this, on which the methods can differ much. By a learned potential, the surface with 3 HCOO on its Al atom and 3 F fewer is metastable by about 2.1 eV. In r²SCAN+rVV10 the vacancy can heal by 0.7 eV.", "r²SCAN+rVV10": 5.84, "HSE06-D3(BJ)": 5.14, "rev-vdW-DF2": 4.76, "ωB97M-V": 5.74}, {"member": "α-AlF₃(01-12) at its sixfold site", "note": "[Al with 3 HCOO] → [vacancy] + Al(HCOO)₃. By a learned potential, the surface with 3 HCOO on its Al atom and 3 F fewer is metastable by about 0.8 eV. In r²SCAN+rVV10 the vacancy can heal by 0.8 eV.", "r²SCAN+rVV10": 6.7, "HSE06-D3(BJ)": 6.07, "rev-vdW-DF2": 5.61, "RPBE": 2.85, "ωB97M-V": 6.56}, {"member": "α-AlF₃(01-12) with one added AlF₃ unit", "note": "[Al with 3 HCOO] → [vacancy] + Al(HCOO)₃. With 3 HCOO, the Al atom has moved 3.7 Å from its site.", "r²SCAN+rVV10": 4.85, "HSE06-D3(BJ)": 4.5, "rev-vdW-DF2": 4.22, "RPBE": 2.29, "ωB97M-V": 4.81}, {"member": "α-AlF₃(11-20)", "note": "[Al with 3 HCOO] → [vacancy] + Al(HCOO)₃. By a learned potential, the surface with 3 HCOO on its Al atom and 3 F fewer is metastable by about 0.3 eV. In r²SCAN+rVV10 the vacancy can heal by 0.9 eV.", "r²SCAN+rVV10": 6.23, "HSE06-D3(BJ)": 5.77, "rev-vdW-DF2": 5.3, "RPBE": 2.95, "ωB97M-V": 6.1}]}, {"quantity": "the energy of the whole removal from this site, in eV", "methods_and_checks": ["A model of a step in thermal atomic layer etching. Materials and reagents are varied systematically, so this pair needn't be a known or workable etch. Each value is the energy of its equation's right side less the left, so a large positive one is a very unfavourable step. What isn't in square brackets is a gas. Each gas is the one written molecule, though some would condense or form dimers, as those of Al and Ga do strongly. Plane-wave PAW DFT, with no zero-point terms. Learned potentials proposed the structures, r²SCAN+rVV10 converged them, and any other method is a single point on those. RPBE has no dispersion term, so can put a state that dispersion binds, as it does a large adsorbed molecule, far too high. This sort missed our check against the temperatures at which chlorosilanes and TiCl₄ begin to etch fluoride powders, which tests only an order. Over 17 cases, the energy of an atom's whole removal from one flat face in r²SCAN+rVV10 put 28 of 38 like pairs (74%) in the measured order, where the mark was 75% and chance gives 50%. Those cases rest on seven slabs, and no other ligand or sort of surface was tested. With two or more ligands on the atom, one search alone can miss a far lower form. "], "members": [{"member": "amorphous AlF₃", "note": "[surface] + 3 HCOOH → [vacancy] + Al(HCOO)₃ + 3 HF. Its own record lists a doubt.", "r²SCAN+rVV10": 4.18, "HSE06-D3(BJ)": 3.77, "rev-vdW-DF2": 3.7, "RPBE": 2.81, "ωB97M-V": 4.01}, {"member": "α-AlF₃(01-12) at its fivefold site", "note": "[surface] + 3 HCOOH → [vacancy] + Al(HCOO)₃ + 3 HF. In r²SCAN+rVV10 the vacancy can heal by 0.7 eV.", "r²SCAN+rVV10": 5.49, "HSE06-D3(BJ)": 5.08, "rev-vdW-DF2": 4.77, "RPBE": 3.61, "ωB97M-V": 5.28}, {"member": "α-AlF₃(01-12) at its sixfold site", "note": "[surface] + 3 HCOOH → [vacancy] + Al(HCOO)₃ + 3 HF. In r²SCAN+rVV10 the vacancy can heal by 0.8 eV.", "r²SCAN+rVV10": 5.55, "HSE06-D3(BJ)": 5.15, "rev-vdW-DF2": 4.83, "RPBE": 3.7, "ωB97M-V": 5.34}, {"member": "α-AlF₃(01-12) with one added AlF₃ unit", "note": "[surface] + 3 HCOOH → [vacancy] + Al(HCOO)₃ + 3 HF.", "r²SCAN+rVV10": 3.3, "HSE06-D3(BJ)": 3.04, "rev-vdW-DF2": 2.87, "RPBE": 2.19, "ωB97M-V": 3.13}, {"member": "α-AlF₃(11-20)", "note": "[surface] + 3 HCOOH → [vacancy] + Al(HCOO)₃ + 3 HF. In r²SCAN+rVV10 the vacancy can heal by 0.9 eV.", "r²SCAN+rVV10": 4.07, "HSE06-D3(BJ)": 3.75, "rev-vdW-DF2": 3.54, "RPBE": 2.61, "ωB97M-V": 3.87}], "agreement": {"margin": 0.03, "all methods but RPBE": {"on_each_member's_sign": {"agree": 5, "disagree": 0}, "on_each_pair's_order": {"agree": 9, "disagree": 0, "too_close_to_tell": 1}}, "all methods": {"on_each_member's_sign": {"agree": 5, "disagree": 0}, "on_each_pair's_order": {"agree": 9, "disagree": 0, "too_close_to_tell": 1}}, "HSE06-D3(BJ) against r²SCAN+rVV10": {"on_each_member's_sign": {"agree": 5, "disagree": 0}, "on_each_pair's_order": {"agree": 9, "disagree": 0, "too_close_to_tell": 1}, "mean_difference": -0.36, "mean_absolute_difference_as_percent_of_the_mean_size": 8.0, "mean_absolute_difference_in_changes_between_members_as_percent_of_their_mean_size": 6.6}, "rev-vdW-DF2 against r²SCAN+rVV10": {"on_each_member's_sign": {"agree": 5, "disagree": 0}, "on_each_pair's_order": {"agree": 10, "disagree": 0}, "mean_difference": -0.576, "mean_absolute_difference_as_percent_of_the_mean_size": 12.7, "mean_absolute_difference_in_changes_between_members_as_percent_of_their_mean_size": 13.9}, "ωB97M-V against r²SCAN+rVV10": {"on_each_member's_sign": {"agree": 5, "disagree": 0}, "on_each_pair's_order": {"agree": 10, "disagree": 0}, "mean_difference": -0.192, "mean_absolute_difference_as_percent_of_the_mean_size": 4.2, "mean_absolute_difference_in_changes_between_members_as_percent_of_their_mean_size": 2.0}, "RPBE against r²SCAN+rVV10": {"on_each_member's_sign": {"agree": 5, "disagree": 0}, "on_each_pair's_order": {"agree": 10, "disagree": 0}, "mean_difference": -1.53, "mean_absolute_difference_as_percent_of_the_mean_size": 34.0, "mean_absolute_difference_in_changes_between_members_as_percent_of_their_mean_size": 34.1}}}]}